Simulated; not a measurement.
{"formula": "Zn2GeSe4", "space_group": "I-4", "property": "elastic stiffness", "method": {"name": "r²SCAN, from the stresses under strains of about 1% with the atoms relaxed, at 0 K", "program": "dft", "known_error": "In our tests of r²SCAN on semiconductors and insulators without moments, the bulk modulus was typically 6% from the measured one (167 crystals), and the shear modulus 4%, mostly too high (57)."}, "notes": ["The constants are the independent ones, in Voigt's notation, with x along a and y in the plane of a and b.", "The first three moduli are a polycrystal's, as Hill's means of Reuss's and Voigt's bounds, and they give the sound speeds and the Debye temperature. The hydrostatic bulk modulus is a single crystal's, in the limit of zero pressure. The minimum conductivity is Cahill's estimate of what vibrations alone would carry in the same solid fully disordered, at high temperature, and isn't the crystal's.", "An elastically stable crystal can still have unstable vibrations.", "The remaining notes are on the crystal's structure and ground state.", "The gap in r²SCAN is typically 20 to 30% too narrow, by our tests."], "caution": "The crystal's structure or ground state is in some doubt; see the notes after the results.", "structure": {"cell": {"a": 5.485, "c": 11.12}, "sites": [["Zn", "2a", 0, 0, 0], ["Zn", "2c", 0, 0.5, 0.25], ["Ge", "2b", 0, 0, 0.5], ["Se", "8g", 0.2257, 0.2586, 0.631]], "relaxed_in": "r²SCAN", "starting_structure": "a calculated one from the Alexandria database"}, "values": {"bulk_modulus_GPa": 44.6, "shear_modulus_GPa": 26.7, "young_modulus_GPa": 66.9, "poisson_ratio": 0.25, "elastically_stable": true, "elastic_constants_GPa": {"C11": 68.9, "C12": 39.4, "C13": 30.4, "C33": 65.0, "C44": 33.3, "C66": 43.9, "C16": 2.2}, "density_g_per_cm3": 5.15, "hydrostatic_bulk_modulus_GPa": 44.5, "bulk_modulus_bounds_GPa": [44.5, 44.8], "shear_modulus_bounds_GPa": [24.6, 28.9], "universal_anisotropy_index": 0.9, "bulk_over_shear_modulus": 1.67, "young_moduli_along_x_y_z_GPa": [42.8, 42.8, 47.9], "linear_compressibilities_along_x_y_z_per_TPa": [6.67, 6.67, 9.15], "longitudinal_sound_speed_km_per_s": 3.95, "transverse_sound_speed_km_per_s": 2.28, "mean_sound_speed_km_per_s": 2.53, "debye_temperature_K": 261, "minimum_lattice_thermal_conductivity_W_per_m_K": 0.57}, "ground_state": {"method": "r²SCAN", "program": "dft", "energy_above_hull_meV_per_atom": 16, "magnetic_order": "none"}, "notes_on_the_results": {"notes": ["The remaining notes are on the crystal's structure and ground state.", "Another structure of this formula, one from the Materials Project in space group I-42m, lies 6 meV per atom below the crystal."]}, "run_times": {"this_property": ["r²SCAN relaxation in a fixed cell for the elastic constants, 4 runs (7 atoms, 128 k-points): from 14 s (4 steps) to 21 s (5 steps) on 16 vCPUs (AMD EPYC), summing to 72 s.", "r²SCAN relaxation in a fixed cell for the elastic constants (7 atoms, 128 k-points, 2 steps): 14 s on 4 vCPUs (AMD EPYC).", "Together these used 20 vCPU-minutes."]}}